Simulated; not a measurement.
{"formula": "NbRhGe", "space_group": "F-43m", "property": "relaxed structure and formation energy", "method": {"name": "r²SCAN", "program": "dft", "known_error": "On alloys and other crystals with few anions or none in our tests, it missed measured formation enthalpies by 0.05 eV per atom and volumes by 1.5% on average. Its competing phases and elements may have used one too. Put on one zero, their energies agreed within 0.13 meV per atom in nine of ten, but about one magnetic run in fifty ended in another state."}, "notes": ["A learned potential took the relaxation's first steps, and DFT finished it. No distortion of lower symmetry was looked for, except any that an order of spins or orbitals brings, so the crystal may be unstable against one.", "The hull is built from a list of measured and predicted phases of these elements, in the same method. Most of those were relaxed by a learned potential and then loosely by DFT, which in a few left the potential's cell as it was.", "In our tests the cohesive energies of 22 transition metals missed by 0.4 eV per atom on average, and a compound carries its elements' errors in proportion.", "The formation energy is relative to bcc Nb, fcc Rh and diamond Ge.", "In an intermetallic compound, boride, carbide or silicide of a transition metal, the gap in r²SCAN can be too wide as well as too narrow."], "structure": {"cell": {"a": 5.94}, "sites": [["Nb", "4a", 0, 0, 0], ["Rh", "4c", 0.25, 0.25, 0.25], ["Ge", "4b", 0.5, 0.5, 0.5]], "relaxed_in": "r²SCAN", "before_relaxation": {"source": "a guess, made by putting other elements into a known structure and scaling its cell", "space_group": "F-43m", "cell": {"a": 5.979}, "sites": [["Nb", "4a", 0, 0, 0], ["Rh", "4c", 0.25, 0.25, 0.25], ["Ge", "4b", 0.5, 0.5, 0.5]]}}, "values": {"formation_energy_eV_per_atom": -0.664, "energy_above_hull_meV_per_atom": 7, "cohesive_energy_eV_per_atom": 5.91, "band_gap_eV": 0.89, "gap_is_direct": false, "least_direct_gap_eV": 1.29, "density_g_per_cm3": 8.51, "volume_Å3_per_atom": 17.46, "magnetic_order": "none", "dimensions_of_bonding": 3, "is_polar": false, "nearest_neighbours_Å": {"Nb–Rh": 2.57, "Rh–Ge": 2.57}, "neighbours": {"Nb": "4 Rh at 2.57 Å and 6 Ge at 2.97 Å", "Rh": "4 Nb at 2.57 Å and 4 Ge at 2.57 Å", "Ge": "4 Rh at 2.57 Å and 6 Nb at 2.97 Å"}, "lowest_mixture_of_other_formulas": [{"formula": "Nb5Ge3", "space_group": "I4/mcm", "share_of_atoms": 0.444, "formation_energy_eV_per_atom": -0.555, "structure_is_from": "Alexandria"}, {"formula": "RhGe", "space_group": "Pnma", "share_of_atoms": 0.333, "formation_energy_eV_per_atom": -0.558, "structure_is_from": "the Materials Project"}, {"formula": "NbRh3", "space_group": "P6_3/mmc", "share_of_atoms": 0.222, "formation_energy_eV_per_atom": -0.582, "structure_is_from": "the Materials Project"}], "energy_above_that_mixture_meV_per_atom": -102}, "notes_on_the_results": {"notes": ["The crystal lies 7 meV per atom above another structure of this formula, one from the Materials Project in space group Pnma. That structure has a formation energy of −0.671 eV per atom and 15.4 Å³ per atom, and is listed with 12 atoms in its primitive cell. On its own mesh of k-points, that structure's gap is zero in r²SCAN. The Materials Project or the COD lists a sample in that space group.", "No moments survive from a start with parallel spins.", "The band gap is indirect, from W to X. The least direct gap lies at X."]}, "run_times": {"relaxation_and_ground_state": ["The learned potential PET-MAD, first guess at the structure, which DFT may not use (3 atoms): 15 s on 4 vCPUs (Intel Xeon).", "r²SCAN single point, 2 runs (3 atoms): 6 s (9×9×9 k-mesh) and 8 s (6×6×6 k-mesh, spin-polarised) on 4 vCPUs (AMD EPYC).", "r²SCAN relaxation (3 atoms, 7×7×7 k-mesh, 5 steps): 11 s on 4 vCPUs (AMD EPYC).", "r²SCAN single point with band energies, 2 runs (3 atoms, 6×6×6 k-mesh): 4 s (bands at 9 k-points) and 6 s (bands at 47 k-points) on 4 vCPUs (AMD EPYC).", "Together these used 3.3 vCPU-minutes."]}}